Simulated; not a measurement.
{"property": "binding energies and charge levels of a defect pair", "host": "zinc-blende GaAs", "formula": "GaAs", "space_group": "F-43m", "defect": "a vacancy of Ga next to an interstitial H", "symbol": "v_Ga–H_i", "method": "The defects' values and the gaps are calculated by DFT, and not measured. The main ones are the hybrid HSE06's, with r²SCAN's beside them where those were obtained. The program is the DFT code, a plane-wave PAW code, at 420 eV, with one mean-value k-point in each supercell. In every functional the cell is held at r²SCAN's lattice, and the host's sites and the distances between them are r²SCAN's. At each charge r²SCAN relaxed many starts in the small cell (sites, bonds made or broken, spins and random moves), and the best of those in the main cell. HSE06 then relaxed the best few at the charges that might be stable, with further starts where a carrier might settle on one atom. In the main cell the lowest states' energies add r²SCAN's change from that k-point to a 2×2×2 mesh. Charged cells have Kumagai and Oba's correction (Phys. Rev. B 89, 195205), by our own code, with the static permittivity. Band edges are the perfect crystal's in the same functional, a hybrid's from a coarse mesh plus r²SCAN's change to a fine one, and they aren't shifted to the measured gap. As a check of the size, r²SCAN's lowest structures were relaxed again in the large cell. There is no spin–orbit coupling, dispersion term or vibrational energy. Each run's spin is collinear and fixed. Open shells with no net spin were tried only on dangling bonds in a covalent crystal, or where some moments had turned over by themselves. Holes on separate anions were mostly tried only with parallel spins, so their net spin is undecided.", "known_error": "Against 60 measured levels of pairs, most of them in Si and none a deep one in an oxide, this method's HSE06 missed by 0.09 eV on average and by at most 0.42, so close levels or spins may be in the wrong order, and 14 of the 60 came out metastable or at or beyond a band's edge. Against 18 measured binding energies HSE06 missed by 0.21 eV on average and by at most 0.74, nearly always binding too strongly. Other functionals' values weren't checked against measurements. Levels in wide-gap oxides and nitrides are probably less sure, since they move with the share of exact exchange. The large cell moved about 95% of r²SCAN's levels and bindings by 0.09 eV or less, though it tends to move a layered host's further. Searching 61 defects again, with three times the random moves, found a lower state in HSE06 for 5 of them, by 0.2 to 0.5 eV, and at 7 of 183 stable charges.", "definitions": "The two parts are nearest neighbours of their kinds of site, and an interstitial lies beside its partner or on an atom beside it. A binding energy is the separate parts' energy less the pair's, so it's positive where they attract. At a fixed charge the parts share it in the cheapest way that their counted states allow, which may leave a hole (h⁺) or an electron (e⁻) to the crystal. At a given Fermi level each has its own stable charge, and electrons come and go at that level. A neutral defect is the lowest of its neutral state and its charged ones with their carriers given to the crystal, at the band's edge or self-trapped. Each charge has the lowest sites, shape and spin that were found for it, so a level may join states on unlike sites. Levels are thermodynamic. Stable charges, structures and unlabelled values are HSE06's. A level at or just beyond an edge is of a localised state, and may lie inside the real gap, above all where HSE06's is too narrow. Another functional's values are for the same charges, from its own valence band, and may lie outside its own gap. They're left out where no such state was obtained in it, or its lowest isn't counted. A state isn't counted if a carrier has over 30% of its weight spread on the far half of the atoms, so shallow, hydrogen-like levels are missing, and such a donor or acceptor shows as charged across the gap. Nor is one in which the host breaks down at an extreme charge, by joining its anions with more holes than the parts bring or by further atoms leaving their sites, though most that have a milder charge's shape do count, as do most pairs with v_O at +2. Such states weren't searched in full. A state's energy is its cell's less the perfect cell's, with its electrons exchanged at the valence band's top and no reservoir for its atoms. Its nearest atoms are in Å from its middle. An atom's moment is the spin in its share of the cell, which can be a neighbour's dangling bond's. A small v is a vacancy.", "notes_with_values_in_HSE06_unless_they_name_another_method": ["Some of these results are doubtful; see the notes after them."], "band_gap_eV": {"HSE06": 1.35, "r2SCAN": 0.96}, "binding_energies": {"at_fixed_charge": [{"reaction": "v_Ga(-1) + H_i(+1) → v_Ga–H_i(0)", "binding_eV": {"HSE06": 1.71}}, {"reaction": "v_Ga(-2) + H_i(+1) → v_Ga–H_i(-1)", "binding_eV": {"HSE06": 1.95, "r2SCAN": 1.92, "r2SCAN_in_the_large_cell": 1.89}}, {"reaction": "v_Ga(-3) + H_i(+1) → v_Ga–H_i(-2)", "binding_eV": {"HSE06": 2.22, "r2SCAN": 2.14, "r2SCAN_in_the_large_cell": 2.13}}], "by_fermi_level_in_HSE06": [{"fermi_level": "the valence band's top", "reaction": "v_Ga(0) + H_i(+1) + e⁻ → v_Ga–H_i(0)", "binding_eV": {"HSE06": 1.44}}, {"fermi_level": "mid-gap", "reaction": "v_Ga(-2) + H_i(+1) + e⁻ → v_Ga–H_i(-2)", "binding_eV": {"HSE06": 2.2}}, {"fermi_level": "the conduction band's bottom", "reaction": "v_Ga(-3) + H_i(-1) → v_Ga–H_i(-2) + 2 e⁻", "binding_eV": {"HSE06": 1.34}}], "between_neutral_defects_in_HSE06": {"binding_eV": {"HSE06": 2.79}, "with_their_carriers_in_the_crystal": ["H_i(+1)"]}}, "stable_charges_in_HSE06": [0, -1, -2], "charge_transition_levels": [{"transition": "(0/-1)", "above_valence_band_eV": {"HSE06": 0.22}, "below_conduction_band_in_HSE06_eV": 1.13}, {"transition": "(-1/-2)", "above_valence_band_eV": {"HSE06": 0.43, "r2SCAN": 0.32, "r2SCAN_in_the_large_cell": 0.32}, "below_conduction_band_in_HSE06_eV": 0.92}], "parts_alone": {"v_Ga": {"stable_charges_in_HSE06": [0, -1, -2, -3], "charge_transition_levels": [{"transition": "(0/-1)", "above_valence_band_eV": {"HSE06": 0.27}, "below_conduction_band_in_HSE06_eV": 1.08}, {"transition": "(-1/-2)", "above_valence_band_eV": {"HSE06": 0.46, "r2SCAN": 0.35, "r2SCAN_in_the_large_cell": 0.33}, "below_conduction_band_in_HSE06_eV": 0.89}, {"transition": "(-2/-3)", "above_valence_band_eV": {"HSE06": 0.69, "r2SCAN": 0.54, "r2SCAN_in_the_large_cell": 0.55}, "below_conduction_band_in_HSE06_eV": 0.66}]}, "H_i": {"stable_charges_in_HSE06": [1, -1], "charge_transition_levels": [{"transition": "(+1/-1)", "above_valence_band_eV": {"HSE06": 0.91, "r2SCAN": 0.7, "r2SCAN_in_the_large_cell": 0.7}, "below_conduction_band_in_HSE06_eV": 0.44}], "levels_of_metastable_charges_between": [{"transition": "(0/-1)", "above_valence_band_eV": {"HSE06": 0.43, "r2SCAN": 0.3, "r2SCAN_in_the_large_cell": 0.31}, "below_conduction_band_in_HSE06_eV": 0.92}]}}, "states": [{"method": "HSE06, with r²SCAN's change to the finer mesh in its energy", "charge": 0, "stable_for_fermi_levels_eV": [0.0, 0.22], "net_spin_μB": 2, "structure": "One H lies between the sites, with 1 As at 1.51 Å. A 4-fold site of Ga is empty, 1.14 Å from the H. Its largest moments, in μB, are 0.44 on As, 0.43 on As and 0.24 on As.", "energy_eV": {"HSE06": 3771.035}, "of_which_Kumagai_Oba_correction_eV": 0, "nearest_atoms": ["H -0.32 -0.33 0.33", "As -1.20 -1.20 1.20", "As -0.90 1.62 -1.62", "As 1.68 1.73 0.99", "As 1.69 -1.00 -1.73", "Ga 0.34 -2.55 2.55", "Ga -2.55 -2.54 -0.35", "Ga -2.55 0.36 2.54"], "next_state_found": {"method": "HSE06, with r²SCAN's change to the finer mesh in its energy", "higher_by_eV": {"HSE06": 0.06}, "net_spin_μB": 0, "structure": "One H lies between the sites, with 1 As at 1.51 Å. A 4-fold site of Ga is empty, 1.11 Å from the H. Its largest moments, in μB, are 0.49 on As and -0.47 on As. With opposed moments it may be a broken-symmetry stand-in, in which case the true spin state and the gaps to other spins may differ."}}, {"method": "HSE06, with r²SCAN's change to the finer mesh in its energy", "charge": -1, "stable_for_fermi_levels_eV": [0.22, 0.43], "net_spin_μB": 1, "structure": "One H lies between the sites, with 1 As at 1.51 Å. A 4-fold site of Ga is empty, 1.13 Å from the H. Its largest moments, in μB, are 0.26 on As and 0.23 on As.", "energy_eV": {"HSE06": 3771.258}, "of_which_Kumagai_Oba_correction_eV": 0.144, "nearest_atoms": ["H 0.32 -0.31 -0.34", "As 1.20 -1.20 -1.18", "As -1.57 1.57 -0.91", "As -1.59 -0.96 1.69", "As 0.96 1.60 1.69", "Ga 2.54 0.34 -2.54", "Ga -0.34 -2.54 -2.53", "Ga 2.54 -2.55 0.38"]}, {"method": "HSE06, with r²SCAN's change to the finer mesh in its energy", "charge": -2, "stable_for_fermi_levels_eV": [0.43, 1.35], "net_spin_μB": 0, "structure": "One H lies between the sites, with 1 As at 1.51 Å. A 4-fold site of Ga is empty, 1.12 Å from the H.", "energy_eV": {"HSE06": 3771.684}, "of_which_Kumagai_Oba_correction_eV": 0.443, "nearest_atoms": ["H 0.32 0.33 0.32", "As 1.20 1.19 1.20", "As -1.57 0.93 -1.57", "As -1.59 -1.59 0.95", "As 0.95 -1.59 -1.59", "Ga 2.54 2.53 -0.36", "Ga -0.36 2.53 2.54", "Ga 2.53 -0.37 2.53"]}], "search": {"charges_tried": [-4, -3, -2, -1, 0, 1, 2, 3, 4], "r2SCAN_relaxations_in_the_small_cell": 447, "r2SCAN_relaxations_in_the_main_cell": 56, "HSE06_relaxations": 8}, "host_crystal": {"lattice": "relaxed in r²SCAN", "primitive_cell_Å": ["2.8335 -2.8335 0.0000", "-2.8335 0.0000 -2.8333", "2.8335 2.8335 0.0000"], "atoms_Å": ["Ga 0.0000 0.0000 0.0000", "As 1.4167 -1.4167 -1.4167"], "static_permittivity_in_r2SCAN_xx_yy_zz": [13.6, 13.6, 13.6], "supercells": {"small": {"atoms": 64, "nearest_image_Å": 11.3}, "main": {"atoms": 216, "nearest_image_Å": 17.0, "matrix": [[3, 6, 3], [3, 0, 3], [3, 0, -3]], "k_point": [0.23, -0.23, -0.25]}, "large": {"atoms": 440, "nearest_image_Å": 23.7}}}, "notes_on_the_results": {"notes_with_values_in_HSE06_unless_they_name_another_method": ["v_Ga–H_i(0) has another spin within 0.1 eV, so its spin is undecided.", "In r²SCAN, at some Fermi levels, the atoms of v_Ga–H_i are lower as another defect of charge +2, which isn't counted. There: One H lies between the sites, with 1 Ga at 1.59 Å. One As lies on a 4-fold site of Ga, with 3 As at 2.48 to 2.49 Å and 1 H at 2.94 Å. A 4-fold site of As is empty, 0.87 Å from the H and 2.30 Å from the As. Those two atoms are 2.94 Å apart.", "v_Ga(0) has another spin within 0.1 eV, so its spin is undecided.", "In r²SCAN, at some Fermi levels, the atoms of v_Ga are lower as another defect of charge +1, which isn't counted. There: One As lies on a 4-fold site of Ga, with 3 As at 2.49 Å. A 4-fold site of As is empty, 2.30 Å from the As."]}, "run_times": ["search of many r²SCAN relaxations, four at a time, in the small cell, 14 runs (63 to 65 atoms): 1,144 to 2,284 s each on 16 vCPUs (AMD EPYC).", "r²SCAN relaxation, in the main cell: 72 s on 32 vCPUs (AMD EPYC).", "r²SCAN relaxation, in the main cell, 56 runs: 6 to 26 s each on one H100.", "HSE06 band edges, in the primitive cell (2 atoms): 15 s on 32 vCPUs (AMD EPYC).", "r²SCAN band edges, in the primitive cell, 2 runs (2 atoms): 6 to 25 s each on 32 vCPUs (AMD EPYC).", "HSE06 relaxation, in the main cell, 9 runs: 16 to 61 s each on one H100.", "r²SCAN single point, in the main cell on 2×2×2 k-points: 273 s on 32 vCPUs (AMD EPYC).", "r²SCAN single point, in the main cell on 2×2×2 k-points, 17 runs: 11 to 28 s each on one H100.", "r²SCAN single point, in the main cell, 6 runs: 5 to 9 s each on one H100.", "r²SCAN relaxation, in the large cell, 5 runs: 14 to 49 s each on one H100."]}